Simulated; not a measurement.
{"formula": "Ag(C8H6ON4S)(PF6)", "space_group": "Cm", "property": "spin–orbit splittings at the band edges", "method": {"name": "r²SCAN with spin–orbit coupling", "program": "dft", "known_error": "In our tests on 11 semiconductors with no atom heavier than tellurium, r²SCAN's split-off energies were typically 5% under the measured ones (in Carrier and Wei, arXiv:cond-mat/0403409), while its gaps are usually too narrow, and its spin splittings have had only one test against measurement (Sakano et al., arXiv:1205.3005)."}, "notes": ["The bands, and so the gap, were made self-consistent with spin–orbit coupling, with no atom moved.", "Coordinates of k are in the reciprocal axes of the conventional cell.", "The remaining notes are on the crystal's structure and ground state.", "r²SCAN+rVV10 puts Cu's and Ag's filled d levels too high, so such a compound's gap is typically 0.6 to 1.1 eV too narrow, and can close."], "caution": "Some of these results are doubtful; see the notes after them.", "values": {"r²SCAN_gap_without_the_coupling_eV": 1.51, "r²SCAN_gap_with_the_coupling_eV": 1.49, "valence_top_at": "zone-boundary point k = (0, 0, 0.5)", "conduction_bottom_at": "zone-boundary point k = (0, 0, 0.5)", "valence_spin_splitting_meV": 0, "valence_spin_splitting_coefficient_α_eV_Å": 0.12, "conduction_spin_splitting_meV": 0, "conduction_spin_splitting_coefficient_α_eV_Å": "under 0.05"}, "structure": {"cell": {"a": 10.909, "b": 10.077, "c": 5.78, "beta": 112.08}, "sites": [["Ag", "2a", 0.0039, 0, 0.0064], ["C", "4b", 0.1437, 0.289, 0.1065], ["C", "4b", 0.1743, 0.177, 0.7881], ["C", "4b", 0.251, 0.368, 0.1247], ["C", "4b", 0.2838, 0.2548, 0.8152], ["P", "2a", 0.4256, 0, 0.4428], ["O", "2a", 0.9599, 0, 0.418], ["N", "4b", 0.1065, 0.1915, 0.9366], ["N", "4b", 0.3223, 0.3498, 0.9866], ["H", "4b", 0.0879, 0.3028, 0.2255], ["H", "4b", 0.1406, 0.1018, 0.645], ["H", "4b", 0.3422, 0.2385, 0.7019], ["S", "2a", 0.814, 0, 0.3579], ["F", "2a", 0.2691, 0, 0.3987], ["F", "2a", 0.3885, 0, 0.1462], ["F", "2a", 0.4623, 0, 0.7394], ["F", "2a", 0.5818, 0, 0.4892], ["F", "4b", 0.4262, 0.161, 0.4415]], "relaxed_in": "r²SCAN+rVV10", "starting_structure": "a measured one from the Crystallography Open Database"}, "ground_state": {"method": "r²SCAN+rVV10", "program": "dft", "energy_above_hull_meV_per_atom": 268, "magnetic_order": "none"}, "notes_on_the_results": {"notes": ["r²SCAN's gap with the coupling, 1.49 eV, is well under HSE06's with spin–orbit coupling, 2.66, which can make the spin splittings many times too large.", "Without the coupling, neither edge is a threefold level that lies clear of the other bands, so no split-off energy is given.", "Spins at the valence edge: the band's two branches lie within 1 meV of each other. Near the zone-boundary point k = (0, 0, 0.5) they part by 2αk, with a linear coefficient α of 0.12 eV Å along [0 1 0] and next to nothing across it. The spins keep mostly to one axis, roughly along [1 0 3]. Their component along it makes up 98% of their squared length, with each direction of k weighted by its splitting squared. Rashba's pattern makes up 50% of the spins' squared length, with the same weights.", "Spins at the conduction edge: the band's two branches lie within 1 meV of each other. Near the zone-boundary point k = (0, 0, 0.5) they have no splitting that is linear in k, or one with a coefficient under 0.05 eV Å. The fit gives about 0.011, which is too small to be resolved here.", "The remaining notes are on the crystal's structure and ground state.", "Its volume ends 7% smaller than in the measured structure from which it began. The calculation leaves out thermal and zero-point expansion."]}, "run_times": {"this_property": ["r²SCAN single point (28 atoms, 36 k-points): 19 s on 4 vCPUs (AMD EPYC).", "r²SCAN single point (28 atoms, 144 k-points): 15 s on 16 vCPUs (AMD EPYC).", "r²SCAN single point with band energies, 3 runs (28 atoms, 36 k-points): from 10 s (bands at 18 k-points) to 17 s (bands at 88 k-points) on 16 vCPUs (AMD EPYC), summing to 38 s.", "r²SCAN+SOC single point with band energies (28 atoms, 36 k-points, with a search for the band edges over many further k-points): 61 s on 16 vCPUs (AMD EPYC).", "Together these used 32 vCPU-minutes."]}}